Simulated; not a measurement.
{"formula": "Ce2SmY3N6", "space_group": "C2/m", "property": "magnetic ground state among collinear orders", "method": {"name": "r²SCAN", "program": "our DFT code", "known_error": "On compounds of Ce, Yb and the actinides in our tests, it told rightly whether a magnet has a net moment or is an antiferromagnet in 29 of 41, and gave moments to 30 of 43 that have no magnetic order. Its competing phases and elements may have used any of our builds. Put on one zero, their energies agreed within 0.13 meV per atom in nine of ten, but about one magnetic run in fifty ended in another state."}, "notes": ["The moments are spins alone, and a site's is that within a sphere whose radius is about 0.4 of its atom's shortest bond.", "Sm is calculated as trivalent, with its 4f electrons held in the core, so their moment and levels are left out. Its PAW file is pslibrary's, regenerated with an added f projector that was set by agreement with VASP.", "r²SCAN leaves the 4f electron of trivalent Ce at the Fermi level, which can make an insulator a metal. A partly filled 4f shell has several states in r²SCAN, and a calculation can end in one that is up to 0.1 eV per atom above the lowest.", "r²SCAN can give a metal moments that are too large, or that the real one lacks, and can choose the wrong order.", "The moment on Ce is the spin alone, without the orbital moment, which opposes the spin and is usually larger."], "caution": "Some of these results are doubtful; see the notes after them.", "values": {"magnetic_order_without_the_4f_moments_of_Sm": "antiferromagnetic", "kind_of_order_is_decided_in_this_method": false, "net_moment_without_the_4f_moments_of_Sm_μB_per_formula_unit": 0.0, "site_moments_without_the_4f_moments_of_Sm_μB": {"Ce": [0.5, -0.5]}, "list_of_orders": [{"order": "the ground state's order (spins opposed in none of the Ce–Ce pairs at 3.52 Å and 2/5 at 6.10 Å)", "energy_meV_per_magnetic_atom": -1.9}, {"order": "parallel spins", "energy_meV_per_magnetic_atom": 0}, {"order": "spins opposed in 1/3 of the Ce–Ce pairs at 3.52 Å and 7/10 at 6.10 Å", "energy_meV_per_magnetic_atom": 6.7}, {"order": "spins opposed in 1/3 of the Ce–Ce pairs at 3.52 Å and 4/5 at 6.10 Å", "energy_meV_per_magnetic_atom": 7.1}, {"order": "spins opposed in all of the Ce–Ce pairs at 3.52 Å and 1/5 at 6.10 Å", "energy_meV_per_magnetic_atom": 29}]}, "structure": {"cell": {"a": 6.097, "b": 10.561, "c": 6.109, "beta": 109.43}, "sites": [["Ce", "4g", 0, 0.3332, 0], ["Sm", "2a", 0, 0, 0], ["Y", "2d", 0, 0.5, 0.5], ["Y", "4h", 0, 0.1666, 0.5], ["N", "4i", 0.2511, 0, 0.7436], ["N", "8j", 0.2468, 0.3316, 0.7458]], "relaxed_in": "r²SCAN", "starting_structure": "a calculated one from the Alexandria database"}, "ground_state": {"method": "r²SCAN", "program": "our DFT code", "energy_above_hull_meV_per_atom": 11}, "notes_on_the_results": {"notes": ["By their coarse meshes of k-points, the list's energies can be several meV off.", "The magnetic order is undecided, since the lowest states are too close to rank with confidence. One of them has a net moment of 1.2 μB per formula unit, and the values are for another. Spins are parallel out to 3.52 Å, and opposed in 2/5 of the Ce–Ce pairs at 6.10 Å and in 4/7 at 7.05 Å. The spins form alternating (001) layers, 5.8 Å apart.", "This is the lowest state found from 14 collinear starts. The list's distances and energies, per Ce, are from rougher runs with fewer k-points, on the structure relaxed from parallel spins. With the full k-points, and relaxed only where that promised a gain, this state lies 2.5 meV per Ce below parallel spins. Relaxing this order promised next to no gain, so its structure is the one to which the parallel start relaxed. The list leaves out further states, from +7.2 up."]}}